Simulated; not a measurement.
{"formula": "Ta2AlC", "space_group": "P6_3/mmc", "property": "pair of antisites", "of": {"defect": "Al and Ta on each other's sites", "charge": 0}, "method": {"name": "r²SCAN supercell, relaxed in a fixed cell", "program": "dft", "known_error": "It wasn't checked against measurement; in seven tests a larger cell changed it by up to 0.34 eV, and may change it by more where the two atoms aren't neighbours or leave their sites."}, "notes": ["Two nearby atoms of unlike elements, from among Al and Ta, were exchanged in a supercell of 96 atoms that repeats every 10.7 Å, and all atoms were relaxed in the fixed cell.", "The values leave out spin–orbit coupling."], "values": {"energy_to_exchange_two_nearby_atoms_eV": 2.49}, "structure": {"cell": {"a": 3.075, "c": 13.932}, "sites": [["Ta", "4f", "1/3", "2/3", 0.5904], ["Al", "2c", "1/3", "2/3", 0.25], ["C", "2a", 0, 0, 0]], "relaxed_in": "r²SCAN", "starting_structure": "a calculated one from the Materials Project"}, "ground_state": {"method": "r²SCAN", "program": "dft", "energy_above_hull_meV_per_atom": 5, "magnetic_order": "none"}, "notes_on_the_results": {"notes": ["The pair is Al–Ta (2.85 Å), whose exchange takes 2.49 eV.", "The mean distance to the atoms that were nearest to each site goes from 2.96 to 2.95 Å with Ta on Al's site (5 Ta and 7 Al, which end at 2.85 to 3.05 Å) and from 2.18 to 2.15 Å with Al on Ta's site (3 C).", "A learned potential (PET-OMat) gave DFT its first guess, and found no other low minimum by pushing the atoms around this pair, leaving aside any in which it goes back."]}, "run_times": {"this_property": ["The learned potential PET-OMat, relaxations of a supercell with an antisite pair (96 atoms, 1 defect position): 27 s on 16 vCPUs (AMD EPYC).", "r²SCAN relaxation in a fixed cell, 2 runs (96 atoms, 18 k-points): 1.7 min (4 steps) and 4.2 min (6 steps) on 16 vCPUs (AMD EPYC).", "r²SCAN single point, 3 runs (96 atoms): from 1.8 min (18 k-points, spin-polarised) to 7.7 min (180 k-points) on 16 vCPUs (AMD EPYC), summing to 11 min.", "r²SCAN single point, 2 runs (8 atoms): 7 s (216 k-points) and 14 s (2,160 k-points) on 4 vCPUs (AMD EPYC).", "Together these used 4.7 vCPU-hours.", "Its runs, timed or not, include those on the perfect crystal."]}}